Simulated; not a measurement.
{"formula": "Rb2ZnBr4", "space_group": "P2_1/c", "property": "phonon spectrum", "method": {"name": "harmonic phonons by finite displacements in r²SCAN+rVV10", "program": "Our DFT code for the forces and phonopy 4.13 for the interpolation, with our own scripts for the force constants and sums", "known_error": "In our tests of r²SCAN, 11 of 136 crystals with a measured structure had an imaginary mode, and in 7 crystals whose lowest mode was at 20i to 73i cm⁻¹, VASP's lay within 9 cm⁻¹ of it."}, "notes": ["The LO–TO splitting is from Born charges and ε∞ found by perturbation theory in our DFT code with r²SCAN.", "The optical frequencies at Γ are without the shift of the longitudinal modes.", "The zone's boundary is listed only where a wave doubles the cell.", "A negative frequency is an imaginary one.", "Wavevectors q are in the reciprocal axes of the conventional cell.", "The remaining notes are on the crystal's structure and ground state.", "The gap of a halide in r²SCAN+rVV10 is typically 25 to 35% too narrow, by our tests."], "caution": "Some of these results are doubtful; see the notes after them.", "values": {"has_imaginary_modes": null, "highest_frequency_cm-1": 243, "optical_frequencies_at_gamma_cm-1": [12, 19, 21, 24, 27, 33, 34, 36, 36, 37, 38, 41, 42, 43, 45, 46, 46, 47, 47, 48, 50, 51, 51, 55, 56, 56, 57, 58, 60, 60, 63, 64, 64, 66, 66, 68, 69, 72, 75, 76, 77, 77, 79, 81, 82, 83, 83, 84, 85, 86, 88, 89, 90, 92, 92, 94, 95, 95, 96, 98, 101, 102, 104, 105, 106, 181, 182, 182, 182, 208, 210, 210, 211, 212, 215, 217, 225, 230, 231, 232, 233], "highest_longitudinal_frequency_at_gamma_cm-1": 243, "frequencies_at_zone_boundary_cm-1": {"q = (1/2, 1/2, 0)": [-7, -7, 15, 15, 25, 25, 30, 30, 33, 33, 37, 37, 39, 39, 42, 42, 46, 46, 46, 46, 50, 50, 50, 50, 56, 56, 59, 59, 61, 61, 63, 63, 64, 64, 67, 67, 68, 68, 70, 70, 72, 72, 74, 74, 77, 77, 78, 78, 83, 83, 84, 84, 88, 88, 92, 92, 93, 93, 94, 94, 97, 97, 98, 98, 102, 102, 106, 106, 181, 181, 181, 181, 209, 209, 211, 211, 220, 220, 221, 221, 231, 231, 234, 234], "q = (1/2, 0, 0)": [-3, 13, 15, 18, 20, 22, 24, 31, 31, 32, 33, 35, 39, 39, 39, 42, 43, 45, 45, 46, 48, 49, 53, 54, 54, 54, 56, 57, 58, 61, 62, 62, 63, 64, 65, 66, 67, 69, 70, 70, 72, 74, 76, 77, 78, 80, 82, 82, 82, 85, 85, 86, 86, 88, 90, 90, 91, 92, 94, 96, 96, 97, 99, 101, 102, 103, 106, 106, 180, 180, 181, 182, 208, 210, 211, 213, 216, 217, 226, 227, 230, 231, 231, 232], "q = (0, 0, 1/2)": [12, 12, 15, 15, 21, 21, 27, 27, 32, 32, 34, 34, 39, 39, 40, 40, 42, 42, 45, 45, 48, 48, 50, 50, 51, 51, 55, 55, 57, 57, 59, 59, 65, 65, 66, 66, 66, 66, 67, 67, 73, 73, 76, 76, 79, 79, 80, 80, 83, 83, 87, 87, 88, 88, 91, 91, 92, 92, 94, 94, 97, 97, 101, 101, 105, 105, 106, 106, 182, 182, 182, 182, 210, 210, 211, 211, 214, 214, 227, 227, 231, 231, 232, 232], "q = (1/2, 0, 1/2)": [13, 13, 20, 20, 20, 20, 29, 29, 31, 31, 31, 31, 34, 34, 42, 42, 44, 44, 47, 47, 51, 51, 53, 53, 54, 54, 56, 56, 60, 60, 62, 62, 64, 64, 66, 66, 68, 68, 70, 70, 72, 72, 76, 76, 79, 79, 81, 81, 82, 82, 86, 86, 89, 89, 89, 89, 92, 92, 95, 95, 98, 98, 100, 100, 102, 102, 104, 104, 180, 180, 181, 181, 209, 209, 213, 213, 216, 216, 226, 226, 230, 230, 232, 232], "q = (0, 1/2, 0)": [14, 14, 22, 22, 24, 24, 30, 30, 33, 33, 37, 37, 41, 41, 43, 43, 44, 44, 46, 46, 48, 48, 50, 50, 51, 51, 56, 56, 56, 56, 61, 61, 62, 62, 64, 64, 66, 66, 70, 70, 71, 71, 72, 72, 78, 78, 80, 80, 85, 85, 85, 85, 85, 85, 90, 90, 91, 91, 93, 93, 96, 96, 99, 99, 107, 107, 111, 111, 182, 182, 183, 183, 209, 209, 211, 211, 212, 212, 221, 221, 232, 232, 240, 240], "q = (1/2, 1/2, 1/2)": [14, 14, 16, 16, 27, 27, 27, 27, 33, 33, 34, 34, 38, 38, 43, 43, 45, 45, 46, 46, 50, 50, 52, 52, 56, 56, 59, 59, 62, 62, 62, 62, 65, 65, 66, 66, 69, 69, 69, 69, 73, 73, 74, 74, 77, 77, 78, 78, 82, 82, 84, 84, 88, 88, 88, 88, 95, 95, 95, 95, 98, 98, 99, 99, 103, 103, 104, 104, 181, 181, 181, 181, 209, 209, 211, 211, 219, 219, 221, 221, 231, 231, 234, 234], "q = (0, 1/2, 1/2)": [18, 18, 21, 21, 26, 26, 26, 26, 34, 34, 35, 35, 39, 39, 43, 43, 44, 44, 47, 47, 49, 49, 52, 52, 53, 53, 55, 55, 59, 59, 60, 60, 62, 62, 62, 62, 64, 64, 67, 67, 71, 71, 72, 72, 78, 78, 79, 79, 84, 84, 85, 85, 88, 88, 90, 90, 91, 91, 93, 93, 96, 96, 98, 98, 106, 106, 111, 111, 182, 182, 183, 183, 210, 210, 211, 211, 213, 213, 221, 221, 232, 232, 238, 238]}, "dispersion_cm-1": {"(ζ, 0, 0)": {"ζ = 0": [0, 0, 0, 12, 19, 21, 24, 27, 33, 34, 36, 37, 38, 38, 41, 43, 43, 45, 45, 46, 47, 47, 49, 50, 51, 51, 55, 56, 56, 57, 59, 60, 61, 63, 64, 66, 66, 68, 68, 72, 73, 75, 76, 77, 77, 81, 82, 82, 83, 83, 85, 85, 86, 88, 89, 90, 92, 93, 94, 95, 96, 98, 101, 102, 102, 104, 105, 107, 181, 182, 182, 182, 208, 210, 210, 212, 213, 217, 225, 228, 230, 231, 233, 234], "ζ = 1/4*": [11, 15, 18, 18, 22, 24, 24, 26, 28, 32, 33, 37, 37, 37, 39, 41, 43, 44, 45, 46, 48, 48, 51, 52, 54, 54, 55, 57, 57, 60, 60, 62, 63, 64, 65, 65, 67, 68, 69, 72, 72, 74, 74, 77, 78, 80, 80, 81, 82, 84, 85, 86, 88, 88, 89, 90, 91, 91, 95, 95, 97, 99, 101, 101, 103, 103, 104, 107, 181, 181, 181, 182, 208, 211, 213, 213, 214, 215, 225, 227, 230, 230, 232, 233], "ζ = 1/2": [-3, 13, 15, 18, 20, 22, 24, 31, 31, 32, 33, 35, 39, 39, 39, 42, 43, 45, 45, 46, 48, 49, 53, 54, 54, 54, 56, 57, 58, 61, 62, 62, 63, 64, 65, 66, 67, 69, 70, 70, 72, 74, 76, 77, 78, 80, 82, 82, 82, 85, 85, 86, 86, 88, 90, 90, 91, 92, 94, 96, 96, 97, 99, 101, 102, 103, 106, 106, 180, 180, 181, 182, 208, 210, 211, 213, 216, 217, 226, 227, 230, 231, 231, 232]}, "(0, ζ, 0)": {"ζ = 0": [0, 0, 0, 12, 19, 21, 24, 28, 33, 34, 36, 36, 37, 38, 41, 42, 43, 45, 45, 46, 47, 47, 48, 50, 51, 51, 55, 56, 56, 57, 59, 60, 61, 63, 64, 64, 66, 68, 68, 69, 72, 75, 76, 77, 78, 79, 82, 82, 83, 83, 84, 85, 88, 89, 90, 90, 92, 94, 94, 95, 95, 96, 98, 102, 104, 105, 106, 115, 181, 182, 182, 182, 208, 210, 211, 211, 212, 215, 217, 227, 230, 232, 233, 243], "ζ = 1/4*": [10, 11, 15, 16, 24, 26, 27, 29, 32, 34, 35, 36, 37, 39, 41, 41, 44, 45, 45, 47, 48, 48, 49, 49, 50, 55, 55, 56, 57, 57, 59, 60, 62, 62, 63, 65, 66, 66, 68, 71, 71, 73, 73, 78, 78, 80, 81, 81, 82, 83, 84, 85, 87, 88, 89, 90, 92, 92, 93, 95, 95, 95, 98, 101, 106, 106, 108, 113, 182, 182, 182, 182, 209, 210, 211, 211, 212, 213, 218, 225, 231, 232, 236, 242], "ζ = 1/2": [14, 14, 22, 22, 24, 24, 30, 30, 33, 33, 37, 37, 41, 41, 43, 43, 44, 44, 46, 46, 48, 48, 50, 50, 51, 51, 56, 56, 56, 56, 61, 61, 62, 62, 64, 64, 66, 66, 70, 70, 71, 71, 72, 72, 78, 78, 80, 80, 85, 85, 85, 85, 85, 85, 90, 90, 91, 91, 93, 93, 96, 96, 99, 99, 107, 107, 111, 111, 182, 182, 183, 183, 209, 209, 211, 211, 212, 212, 221, 221, 232, 232, 240, 240]}, "(0, 0, ζ)": {"ζ = 0": [0, 0, 0, 12, 19, 21, 24, 27, 33, 34, 36, 36, 37, 38, 41, 43, 44, 45, 45, 46, 47, 47, 48, 50, 51, 51, 55, 56, 56, 57, 60, 61, 62, 63, 64, 64, 66, 66, 68, 71, 72, 75, 76, 77, 77, 80, 81, 82, 83, 83, 85, 86, 86, 89, 89, 90, 92, 93, 94, 95, 96, 98, 101, 102, 104, 105, 105, 107, 181, 182, 182, 182, 208, 210, 210, 211, 212, 217, 225, 229, 230, 231, 233, 233], "ζ = 1/4*": [7, 8, 13, 14, 19, 21, 25, 26, 31, 32, 36, 37, 38, 40, 41, 41, 42, 43, 45, 47, 47, 48, 49, 50, 51, 51, 52, 56, 57, 58, 59, 61, 63, 63, 64, 65, 66, 67, 68, 70, 72, 74, 75, 77, 78, 80, 80, 81, 82, 84, 84, 87, 88, 89, 90, 91, 92, 92, 94, 96, 96, 98, 101, 102, 104, 105, 106, 107, 182, 182, 182, 182, 209, 210, 210, 211, 212, 216, 225, 228, 231, 231, 233, 233], "ζ = 1/2": [12, 12, 15, 15, 21, 21, 27, 27, 32, 32, 34, 34, 39, 39, 40, 40, 42, 42, 45, 45, 48, 48, 50, 50, 51, 51, 55, 55, 57, 57, 59, 59, 65, 65, 66, 66, 66, 66, 67, 67, 73, 73, 76, 76, 79, 79, 80, 80, 83, 83, 87, 87, 88, 88, 91, 91, 92, 92, 94, 94, 97, 97, 101, 101, 105, 105, 106, 106, 182, 182, 182, 182, 210, 210, 211, 211, 214, 214, 227, 227, 231, 231, 232, 232]}}, "density_of_states": {"bin_width_cm-1": 20, "percent_of_modes": [4, 13, 19, 20, 20, 5, 0, 0, 0, 5, 7, 7, 0], "percent_imaginary": 0.1}, "mean_frequency_cm-1": null, "zero_point_energy_meV_per_atom": null, "vibrational_entropy_J_per_K_mol_atoms": null, "isochoric_heat_capacity_J_per_K_mol_atoms": null}, "structure": {"cell": {"a": 7.487, "b": 9.576, "c": 15.439, "beta": 120.88}, "sites": [["Rb", "4e", 0.1035, 0.0104, 0.3253], ["Rb", "4e", 0.3409, 0.1186, 0.1065], ["Zn", "4e", 0.3272, 0.7246, 0.0777], ["Br", "4e", 0.1012, 0.6875, 0.6332], ["Br", "4e", 0.2169, 0.6691, 0.4165], ["Br", "4e", 0.344, 0.0241, 0.5813], ["Br", "4e", 0.3304, 0.1897, 0.8041]], "relaxed_in": "r²SCAN+rVV10", "starting_structure": "a calculated one from the Materials Project"}, "ground_state": {"method": "r²SCAN+rVV10", "program": "our DFT code", "energy_above_hull_meV_per_atom": 0, "magnetic_order": "none"}, "notes_on_the_results": {"notes": ["The force constants are from frozen waves at 8 distinct wavevectors, on a superlattice that is at least 14 Å across. One more wave was calculated, where the interpolation was imaginary.", "It isn't settled whether any mode is imaginary. The lowest calculated mode is 7i cm⁻¹ at q = (1/2, 1/2, 0). That mode's stiffness is within the calculation's noise of zero. It has 61% of its kinetic energy on Br and 36% on Rb.", "The sums over the modes don't count as values, since they need every mode to be real, which is in doubt. With every imaginary mode taken as a real one of the same size, the sums over the zone give a mean frequency of 92 cm⁻¹, a zero-point energy of 17.0 meV per atom, and at 298 K an entropy of 51.4 and a heat capacity of 24.4 J/(K·mol of atoms). The lowest gap in the spectrum runs from 115 to 180 cm⁻¹.", "The dispersion's lines are in the reciprocal axes of the conventional cell, and run from Γ up to the wave that doubles the primitive cell. A point with * is interpolated, which is least sure for the lowest branches, and can make a real mode imaginary. At ζ = 0 the longitudinal modes have their shift for that direction. Here the interpolation may well make the lowest modes too soft."]}, "run_times": {"this_property": ["Our DFT code, r²SCAN+rVV10 single point, 214 runs: from 10 s (28 atoms, 16 k-points) to 55 s (112 atoms, 3 k-points) on 16 vCPUs (AMD EPYC), summing to 93 min.", "Our DFT code, r²SCAN DFPT permittivity and Born charges with their ground state (28 atoms, 12 k-points, further k-points of its own for the field's response): 35 s on 16 vCPUs (AMD EPYC).", "phonopy, phonon spectrum and thermal properties from given force constants (28 atoms): 7 s on 4 vCPUs (AMD EPYC).", "phonopy, phonon density of states from given force constants (28 atoms): 3 s on 4 vCPUs (AMD EPYC).", "phonopy, phonon dispersion from given force constants (28 atoms): 2 s on 4 vCPUs (AMD EPYC).", "Together these used 25 vCPU-hours."]}}